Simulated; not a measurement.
{"formula": "Sc6MgBi2", "space_group": "P-62m", "property": "Bader charges", "method": {"name": "r²SCAN, with Bader's analysis of the density", "program": "our DFT code", "known_error": "In our tests on over 100 crystals, our DFT code's and VASP's mean charges of an element differed by 0.01 e in the median, and by about 0.3 e at most, in perchlorates, where our DFT code's match a calculation with all the electrons."}, "notes": ["Sites are numbered by element in the order of the structure's list, and are given only where an element's atoms differ by 0.05 e or more.", "A Bader charge is not an oxidation state: in a salt it's usually smaller, and in an alloy it also counts how the atoms share the space.", "Our own script averages the atoms' charges, and gives any maximum of the density on a bond between two like atoms of a non-metal or metalloid to those atoms.", "Electrons between the atoms, as in an electride, count as an atom's unless the density has a maximum there.", "The values leave out spin–orbit coupling."], "structure": {"cell": {"a": 7.98, "c": 4.006}, "sites": [["Sc", "3f", 0.3942, 0, 0], ["Sc", "3g", 0.7356, 0, 0.5], ["Mg", "1a", 0, 0, 0], ["Bi", "2d", "1/3", "2/3", 0.5]], "relaxed_in": "r²SCAN", "starting_structure": "a calculated one from the Alexandria database"}, "values": {"mean_charges_e": {"Sc": 1.0, "Mg": -1.81, "Bi": -2.09}, "charges_of_unlike_sites_e": {"Sc1": 1.13, "Sc2": 0.86}, "mean_basin_volumes_Å3": {"Sc": 17.4, "Mg": 33.4, "Bi": 41.5}}, "ground_state": {"method": "r²SCAN", "program": "our DFT code", "energy_above_hull_meV_per_atom": 93, "magnetic_order": "none"}, "run_times": {"this_property": ["Our DFT code, r²SCAN single point with Bader charges (9 atoms, 588 k-points): 53 s on 4 vCPUs (Intel Xeon)."]}}